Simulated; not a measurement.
{"formula": "Ni3Sn4", "space_group": "C2/m", "property": "the elastic constants, and the bulk, shear and Young's moduli", "method": {"name": "small strains, starting from the crystal as relaxed in revPBE", "program": "our DFT code", "run_in": "revPBE", "as_run": ["Our DFT code strained the relaxed crystal, in revPBE."], "in_general": "The cell is strained slightly along each independent direction, its atoms are relaxed, and the elastic constants are read from the stresses, in the ground state's own method and magnetic order. The moduli are Hill's means for a dense polycrystal at 0 K. They say how a perfect crystal gives at first, and nothing of when it yields or breaks. Our DFT code, VASP or ABINIT gives the forces and stresses, and our own scripts fit the constants to them. Outside our DFT code they also relax the atoms, and they correct VASP's stress for its cutoff."}, "notes": ["Our DFT code strained the relaxed crystal, in revPBE."], "values": {"bulk_modulus_in_GPa": 92, "shear_modulus_in_GPa": 45, "Young's_modulus_in_GPa": 116}, "structure": {"cell": {"a": 12.383, "b": 4.127, "c": 5.308, "beta": 105.04}, "sites": [["Ni", "2a", 0, 0, 0], ["Ni", "4i", 0.2161, 0, 0.3364], ["Sn", "4i", 0.1717, 0, 0.8123], ["Sn", "4i", 0.4277, 0, 0.6875]], "relaxed_in": "revPBE", "starting_structure": "a measured one from the Crystallography Open Database"}, "notes_on_the_results": {"notes": ["Elastic constants in GPa (atoms relaxed under strains of about 2%, x along a and y in the plane of a and b): C₁₁ = 164, C₁₂ = 59.7, C₁₃ = 56.4, C₂₂ = 141, C₂₃ = 74.5, C₃₃ = 151, C₄₄ = 57.1, C₅₅ = 45.3, C₆₆ = 42.6, C₁₅ = −21.0, C₂₅ = 5.9, C₃₅ = −5.1, C₄₆ = 8.2.", "A polycrystal, by Hill's mean: bulk modulus 92.5 GPa, shear modulus 44.9 GPa, Young's modulus 116 GPa, Poisson's ratio 0.29."]}, "run_times": {"this_calculation": ["Our DFT code, revPBE relaxation in a fixed cell for the elastic constants, 8 runs (7 atoms, 3,328 k-points): from 84 s (5 steps) to 10 min (6 steps) on 16 vCPUs, summing to 38 min."]}}